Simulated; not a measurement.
{"formula": "NbAuGa2", "space_group": "P4/mmm", "property": "orbital make-up of the electronic states", "method": {"name": "r²SCAN, with Löwdin's projections of the states", "program": "our DFT code", "known_error": "In our tests on 61 crystals, our DFT code and VASP agreed within 0.05 eV on a centre and 1 point on a share nine times in ten, but another choice of orbitals often changes a share by 10 to 60% of itself, and typically moves a centre by 0.1 eV, or by 0.3 for an early metal's d and 0.7 for a metal's p."}, "notes": ["Our DFT code projects the states on free atoms' orbitals, made orthogonal by Löwdin's method, and our own script averages over energy, so counts and shares are approximate.", "A shell's centre is the mean energy of the middle 80% of its filled states, over all its element's atoms, and its marks are the means around their 10% and 90% points. Its count includes its share of the bonds, so a formally empty shell has one too.", "Energies are from the Fermi level, and states are counted down to −12 eV, or −17 for Nb 4d, Ga 4s and Ga 4p. A shell may have gaps between its marks, so its centre is a mean and needn't be a level. Weight in a distant band can pull a mark far out, and the centre too.", "Densities of states are of both spins, and are converged to about 5%, except beside narrow peaks and in dips. Those at the Fermi level are averaged over about 0.1 eV, so beside a steep edge they take in its tail.", "The rest of the states lies in shells that aren't named, such as most elements' outer s, or in no orbital, as between the atoms. Most metals' empty p shells aren't projected on, so their neighbours' counts and shares take in part of that weight.", "These states are calculated without spin–orbit coupling, which would split Au 5d."], "values": {"filled_shells": {"Nb 4d": {"electrons_per_atom": 4.6, "centre_eV": -2.52, "lower_mark_eV": -6.8, "upper_mark_eV": -0.5}, "Au 5d": {"electrons_per_atom": 9.5, "centre_eV": -5.5, "lower_mark_eV": -6.9, "upper_mark_eV": -3.2}, "Ga 4s": {"electrons_per_atom": 1.1, "centre_eV": -7.2, "lower_mark_eV": -10.1, "upper_mark_eV": -2.6}, "Ga 4p": {"electrons_per_atom": 2.1, "centre_eV": -4.31, "lower_mark_eV": -8.6, "upper_mark_eV": -1.3}}, "states_at_the_fermi_level_per_eV_per_atom": 0.27, "mean_states_per_eV_per_atom_in_ranges_from_the_fermi_level": {"−1.5 to 0 eV": 0.41, "−0.3 to 0 eV": 0.32, "0 to 0.3 eV": 0.23, "0 to 1.5 eV": 0.51}, "shares_at_the_fermi_level_percent": {"Nb 4d": 60, "Ga 4p": 20, "Ga 4s": 8, "Au 5d": 6, "the rest": 5}, "states_at_the_fermi_level_per_eV_per_atom_of_its_element": {"Nb 4d": 0.65, "Au 5d": 0.067, "Ga 4s": 0.041, "Ga 4p": 0.11}}, "structure": {"cell": {"a": 4.15, "c": 3.769}, "sites": [["Nb", "1a", 0, 0, 0], ["Au", "1c", 0.5, 0.5, 0], ["Ga", "2e", 0, 0.5, 0.5]], "relaxed_in": "r²SCAN", "starting_structure": "a calculated one from the Alexandria database"}, "ground_state": {"method": "r²SCAN", "program": "our DFT code", "energy_above_hull_meV_per_atom": 20, "magnetic_order": "none"}, "notes_on_the_results": {"notes": ["Within 1.5 eV of the Fermi level the density of states, per eV and atom and averaged over about 0.1 eV, is highest (0.67) at +0.60 eV. Within 1.5 eV of the Fermi level it is lowest (0.22) at +0.15 eV."]}, "run_times": {"this_property": ["Our DFT code, r²SCAN single point with density of states (4 atoms, 810 k-points, 4,352-point k-mesh for the density of states): 22 s on 4 vCPUs (AMD EPYC)."]}}